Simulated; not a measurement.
{"formula": "Sc2CrIr5B2", "space_group": "P4/mbm", "property": "orbital make-up of the electronic states", "method": {"name": "r²SCAN, with Löwdin's projections of the states", "program": "our DFT code", "known_error": "In our tests on 61 crystals, our DFT code and VASP agreed within 0.05 eV on a centre and 1 point on a share nine times in ten, but another choice of orbitals often changes a share by 10 to 60% of itself, and typically moves a centre by 0.1 eV, or by 0.3 for an early metal's d and 0.7 for a metal's p."}, "notes": ["Our DFT code projects the states on free atoms' orbitals, made orthogonal by Löwdin's method, and our own script averages over energy, so counts and shares are approximate.", "A shell's centre is the mean energy of the middle 80% of its filled states, over all its element's atoms, and its marks are the means around their 10% and 90% points. Its count includes its share of the bonds, so a formally empty shell has one too.", "Energies are from the Fermi level, and states are counted down to −12 eV, or −17 for Sc 3d, Cr 3d and B 2p. A shell may have gaps between its marks, so its centre is a mean and needn't be a level. Weight in a distant band can pull a mark far out, and the centre too.", "Densities of states are of both spins, and are converged to about 5%, except beside narrow peaks and in dips. Those at the Fermi level are averaged over about 0.1 eV, so beside a steep edge they take in its tail.", "The rest of the states lies in shells that aren't named, such as most elements' outer s, or in no orbital, as between the atoms. Most metals' empty p shells aren't projected on, so their neighbours' counts and shares take in part of that weight.", "The d shell of Sc is wide enough to take in part of the neighbours' states, so its weight in the filled states and at the Fermi level can be too high.", "These states are calculated without spin–orbit coupling, which would split Ir 5d.", "The remaining notes are on the crystal's structure and ground state.", "r²SCAN can give a metal moments that are too large, or that the real one lacks, and can choose the wrong order."], "caution": "The crystal's structure or ground state is in some doubt; see the notes after the results.", "structure": {"cell": {"a": 9.386, "c": 3.042}, "sites": [["Sc", "4g", 0.1767, 0.6767, 0], ["Cr", "2a", 0, 0, 0], ["Ir", "2c", 0, 0.5, 0.5], ["Ir", "8j", 0.0705, 0.218, 0.5], ["B", "4g", 0.377, 0.877, 0]], "relaxed_in": "r²SCAN", "starting_structure": "a calculated one from the Materials Cloud three-dimensional crystals database, as copied in the data set Massive Atomic Diversity"}, "values": {"filled_shells": {"Sc 3d": {"electrons_per_atom": 1.8, "centre_eV": -3.28, "lower_mark_eV": -6.5, "upper_mark_eV": -1.0}, "Cr 3d": {"electrons_per_atom": 4.9, "centre_eV": -2.36, "lower_mark_eV": -4.9, "upper_mark_eV": -0.6}, "Ir 5d": {"electrons_per_atom": 7.9, "centre_eV": -3.84, "lower_mark_eV": -6.6, "upper_mark_eV": -1.7}, "B 2p": {"electrons_per_atom": 2.6, "centre_eV": -5.58, "lower_mark_eV": -8.0, "upper_mark_eV": -1.8}}, "states_at_the_fermi_level_per_eV_per_atom": 0.18, "mean_states_per_eV_per_atom_in_ranges_from_the_fermi_level": {"−1.5 to 0 eV": 0.43, "−0.3 to 0 eV": 0.18, "0 to 0.3 eV": 0.4, "0 to 1.5 eV": 0.6}, "shares_at_the_fermi_level_percent": {"Ir 5d": 62, "Cr 3d": 17, "Sc 3d": 7, "B 2p": 6, "the rest": 8}, "states_at_the_fermi_level_per_eV_per_atom_of_its_element": {"Sc 3d": 0.059, "Cr 3d": 0.31, "Ir 5d": 0.22, "B 2p": 0.056}}, "ground_state": {"method": "r²SCAN", "program": "our DFT code", "energy_above_hull_meV_per_atom": 0, "magnetic_order": "antiferromagnetic"}, "notes_on_the_results": {"notes": ["Within 1.5 eV of the Fermi level the density of states, per eV and atom and averaged over about 0.1 eV, is highest (0.96) at +1.25 eV. Within 1.5 eV of the Fermi level it is lowest (0.16) at −0.10 eV.", "The remaining notes are on the crystal's structure and ground state.", "A non-collinear magnetic order, of which none was calculated, is likely to be lower.", "In its magnetic order, a distortion shifts atoms by up to 0.02 Å, which is averaged out in the structure that is given."]}, "run_times": {"this_property": ["Our DFT code, r²SCAN single point with density of states (80 atoms, 4×4×4 k-mesh, 8×8×8 k-mesh for the density of states, spin-polarised): 19 min on 16 vCPUs (AMD EPYC)."]}}